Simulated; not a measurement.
{"formula": "Fe2Pd3Cu", "space_group": "P4/mmm", "property": "magnetic ground state among collinear orders", "method": {"name": "r²SCAN", "program": "dft", "known_error": "On metals of V to Ni other than oxides and halides in our tests, it told rightly whether a magnet has a net moment or is an antiferromagnet in 82 of 96, made strong magnets' net moments 14% too large on average, and gave moments to 13 of 22 that have no magnetic order. Its competing phases and elements may have used any of our builds. Put on one zero, their energies agreed within 0.13 meV per atom in nine of ten, but about one magnetic run in fifty ended in another state."}, "notes": ["The moments are spins alone, and a site's is that within a sphere whose radius is about 0.4 of its atom's shortest bond.", "A label such as Pd1 counts that element's sites, in the structure's order.", "Moments that are too large can reverse the polarisation's sign, as they do in iron.", "r²SCAN puts the magnetic metals Cr, Fe and Co too low in energy beside many of their compounds, so one that has been made can seem unstable, most of all where that element is among its competing phases.", "In our tests r²SCAN made most magnetic metals' net moments too large, a few by over half. A weak moment can be several times too large, and even a large one may not be real."], "caution": "Some of these results are doubtful; see the notes after them.", "values": {"magnetic_order": "ferromagnetic", "kind_of_order_is_decided_in_this_method": true, "net_moment_μB_per_formula_unit": 7.24, "magnetisation_T": 1.04, "site_moments_μB": {"Fe": 3.31, "Pd1": 0.39, "Pd2": 0.25}, "spin_polarisation_at_fermi_level_percent": -62, "list_of_orders": [{"order": "parallel spins", "energy_meV_per_magnetic_atom": 0}, {"order": "spins opposed in none of the Fe–Fe pairs at 2.74 Å, none at 3.69 Å and all at 7.17 Å", "energy_meV_per_magnetic_atom": 5.8}, {"order": "spins opposed in none of the Fe–Fe pairs at 2.74 Å, all at 3.69 Å and all at 7.17 Å", "energy_meV_per_magnetic_atom": 34}, {"order": "spins opposed in none of the Fe–Fe pairs at 2.74 Å, all at 3.69 Å and none at 7.17 Å", "energy_meV_per_magnetic_atom": 36}, {"order": "spins opposed in all of the Fe–Fe pairs at 2.74 Å, all at 3.69 Å and none at 7.17 Å", "energy_meV_per_magnetic_atom": 121}]}, "structure": {"cell": {"a": 2.739, "c": 10.857}, "sites": [["Fe", "2g", 0, 0, 0.1698], ["Pd", "1c", 0.5, 0.5, 0], ["Pd", "2h", 0.5, 0.5, 0.3355], ["Cu", "1b", 0, 0, 0.5]], "relaxed_in": "r²SCAN", "starting_structure": "a calculated one from the Alexandria database"}, "ground_state": {"method": "r²SCAN", "program": "dft", "energy_above_hull_meV_per_atom": 28}, "notes_on_the_results": {"notes": ["By their coarse meshes of k-points, the list's energies can be several meV off.", "The polarisation is averaged over about 0.1 eV, and is negative since it favours the minority spin.", "This is the lowest state found from 16 collinear starts. The list's distances and energies, per Fe, are from rougher runs with fewer k-points, on the structure relaxed from parallel spins. With the full k-points, and relaxed only where that promised a gain, the best other state lies 7.1 meV per Fe higher. The list leaves out further states, from +83 up."]}}